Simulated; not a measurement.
{"formula": "Hf6NiRh5", "space_group": "Immm", "property": "Bader charges", "method": {"name": "r²SCAN, with Bader's analysis of the density", "program": "our DFT code", "known_error": "In our tests on over 100 crystals, our DFT code's and VASP's mean charges of an element differed by 0.01 e in the median, and by about 0.3 e at most, in perchlorates, where our DFT code's match a calculation with all the electrons."}, "notes": ["Sites are numbered by element in the order of the structure's list, and are given only where an element's atoms differ by 0.05 e or more.", "A Bader charge is not an oxidation state: in a salt it's usually smaller, and in an alloy it also counts how the atoms share the space.", "Our own script averages the atoms' charges, and gives any maximum of the density on a bond between two like atoms of a non-metal or metalloid to those atoms.", "Electrons between the atoms, as in an electride, count as an atom's unless the density has a maximum there.", "The values leave out spin–orbit coupling."], "values": {"mean_charges_e": {"Hf": 1.58, "Ni": -1.29, "Rh": -1.64}, "charges_of_unlike_sites_e": {"Hf1": 1.55, "Hf2": 1.6, "Rh1": -1.65, "Rh2": -1.73, "Rh3": -1.55}, "mean_basin_volumes_Å3": {"Hf": 13.5, "Ni": 17.4, "Rh": 21.2}}, "structure": {"cell": {"a": 4.537, "b": 6.548, "c": 13.742}, "sites": [["Hf", "4g", 0, 0.2418, 0], ["Hf", "8l", 0, 0.2553, 0.336], ["Ni", "2b", 0, 0.5, 0.5], ["Rh", "2c", 0.5, 0.5, 0], ["Rh", "4i", 0, 0, 0.1783], ["Rh", "4j", 0.5, 0, 0.3393]], "relaxed_in": "r²SCAN", "starting_structure": "a calculated one from the Alexandria database"}, "ground_state": {"method": "r²SCAN", "program": "our DFT code", "energy_above_hull_meV_per_atom": 73, "magnetic_order": "none"}, "run_times": {"this_property": ["Our DFT code, r²SCAN single point with Bader charges (12 atoms, 480 k-points): 26 s on 16 vCPUs (Intel Xeon)."]}}